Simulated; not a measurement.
{"formula": "SrTiTaIr2", "space_group": "I-4m2", "property": "Bader charges", "method": {"name": "r²SCAN, with Bader's analysis of the density", "program": "our DFT code", "known_error": "In our tests on over 100 crystals, our DFT code's and VASP's mean charges of an element differed by 0.01 e in the median, and by about 0.3 e at most, in perchlorates, where our DFT code's match a calculation with all the electrons."}, "notes": ["A Bader charge is not an oxidation state: in a salt it's usually smaller, and in an alloy it also counts how the atoms share the space.", "Our own script averages the atoms' charges, and gives any maximum of the density on a bond between two like atoms of a non-metal or metalloid to those atoms.", "Electrons between the atoms, as in an electride, count as an atom's unless the density has a maximum there.", "The values leave out spin–orbit coupling."], "structure": {"cell": {"a": 4.4, "c": 10.704}, "sites": [["Sr", "2a", 0, 0, 0], ["Ti", "2c", 0, 0.5, 0.25], ["Ta", "2d", 0, 0.5, 0.75], ["Ir", "4e", 0, 0, 0.3754]], "relaxed_in": "r²SCAN", "starting_structure": "a calculated one from the Alexandria database"}, "values": {"mean_charges_e": {"Sr": 1.35, "Ti": 1.4, "Ta": 1.18, "Ir": -1.97}, "mean_basin_volumes_Å3": {"Sr": 17.7, "Ti": 11.0, "Ta": 16.6, "Ir": 29.1}}, "ground_state": {"method": "r²SCAN", "program": "our DFT code", "energy_above_hull_meV_per_atom": 20, "magnetic_order": "none"}, "run_times": {"this_property": ["Our DFT code, r²SCAN single point with Bader charges (5 atoms, 864 k-points): 17 s on 4 vCPUs (AMD EPYC)."]}}